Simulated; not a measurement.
{"formula": "C13H11CuN3O6", "space_group": "P-1", "property": "orbital make-up of the electronic states", "method": {"name": "r²SCAN+rVV10, with Löwdin's projections of the states", "program": "our DFT code", "known_error": "In our tests on 61 crystals, our DFT code and VASP agreed within 0.05 eV on a centre and 1 point on a share nine times in ten, but another choice of orbitals often changes a share by 10 to 60% of itself, and typically moves a centre by 0.1 eV, or by 0.3 for an early metal's d and 0.7 for a metal's p."}, "notes": ["Our DFT code projects the states on free atoms' orbitals, made orthogonal by Löwdin's method, and our own script averages over energy, so counts and shares are approximate.", "A shell's centre is the mean energy of the middle 80% of its filled states, over all its element's atoms, and its marks are the means around their 10% and 90% points. Its count includes its share of the bonds, so a formally empty shell has one too.", "What a shell has below the lowest energy that is counted, as in the 2s bands of N, O and F, is left out, so its count can be short.", "Energies are from the valence-band top, and states are counted down to −12 eV. A shell may have gaps between its marks, so its centre is a mean and needn't be a level. Weight in a distant band can pull a mark far out, and the centre too.", "The shares of the highest filled and the lowest empty state are means over any states that are degenerate with them. Those within 0.3 eV can differ, since a flatter band nearby can outweigh that state.", "The rest of the states lies in shells that aren't named, such as most elements' outer s, or in no orbital, as between the atoms. Most metals' empty p shells aren't projected on, so their neighbours' counts and shares take in part of that weight.", "The remaining notes are on the crystal's structure and ground state.", "r²SCAN binds monovalent Cu in oxides too weakly against divalent Cu and the metal, by about 0.1 eV for each Cu atom in our test against measurement. So it makes Cu₂O unstable against CuO and Cu, though the real one is stable.", "Without a U, the gap in r²SCAN+rVV10 of a compound with moments on an open d shell can be several times too narrow.", "r²SCAN+rVV10 can choose the wrong magnetic order, or give one to a crystal that really has none."], "caution": "The crystal's structure or ground state is in some doubt; see the notes after the results.", "structure": {"cell": {"a": 6.682, "b": 7.038, "c": 14.858, "alpha": 75.37, "beta": 87.21, "gamma": 68.87}, "sites": [["Cu", "2i", 0.1018, 0.4321, 0.2312], ["C", "2i", -0.0017, 0.1841, 0.5932], ["C", "2i", 0.0781, 0.7053, 0.3396], ["C", "2i", 0.1492, 0.1571, 0.1151], ["C", "2i", 0.1746, 0.2097, 0.5446], ["C", "2i", 0.1798, 0.4529, 0.6301], ["C", "2i", 0.1932, 0.0784, 0.0375], ["C", "2i", 0.2498, 0.6087, 0.661], ["C", "2i", 0.2622, 0.709, 0.2776], ["C", "2i", 0.2597, 0.4337, 0.0469], ["C", "2i", 0.2659, 0.3472, 0.5618], ["C", "2i", 0.2692, 0.1862, 0.9595], ["C", "2i", 0.3042, 0.3671, 0.9659], ["C", "2i", 0.3122, 0.1206, 0.8733], ["O", "2i", 0.1564, 0.6624, 0.734], ["O", "2i", 0.2861, 0.6069, 0.2148], ["O", "2i", 0.3162, 0.9303, 0.7769], ["O", "2i", 0.3151, 0.1645, 0.3407], ["O", "2i", 0.3771, 0.806, 0.2882], ["O", "2i", 0.3825, 0.6762, 0.6177], ["N", "2i", 0.0159, 0.4206, 0.6769], ["N", "2i", 0.1808, 0.3318, 0.1204], ["N", "2i", 0.2653, 0.9652, 0.8631], ["H", "2i", 0.0779, 0.9198, 0.4193], ["H", "2i", 0.0852, 0.081, 0.1756], ["H", "2i", 0.1672, 0.9353, 0.0378], ["H", "2i", 0.2398, 0.1258, 0.4916], ["H", "2i", 0.2614, 0.8202, 0.7712], ["H", "2i", 0.2842, 0.5728, 0.0544], ["H", "2i", 0.3626, 0.0323, 0.3218], ["H", "2i", 0.3626, 0.4561, 0.9071], ["H", "2i", 0.4011, 0.3703, 0.5236], ["H", "2i", 0.3866, 0.2033, 0.8179], ["H", "2i", 0.4429, 0.197, 0.3479]], "relaxed_in": "r²SCAN+rVV10", "starting_structure": "a measured one from the Crystallography Open Database"}, "values": {"filled_shells": {"Cu 3d": {"electrons_per_atom": 9.2, "centre_eV": -2.09, "lower_mark_eV": -4.4, "upper_mark_eV": -0.5}, "C 2p": {"electrons_per_atom": 2.5, "centre_eV": -5.37, "lower_mark_eV": -9.7, "upper_mark_eV": -1.7}, "O 2p": {"electrons_per_atom": 4.7, "centre_eV": -3.84, "lower_mark_eV": -7.8, "upper_mark_eV": -1.0}, "N 2p": {"electrons_per_atom": 3.4, "centre_eV": -4.93, "lower_mark_eV": -9.0, "upper_mark_eV": -1.1}, "H 1s": {"electrons_per_atom": 0.6, "centre_eV": -6.39, "lower_mark_eV": -9.7, "upper_mark_eV": -3.5}}, "shares_within_0.3_eV_of_the_valence_band_top_percent": {"Cu 3d": 41, "O 2p": 34, "N 2p": 12, "C 2p": 5, "H 1s": 1, "the rest": 7}, "shares_within_0.3_eV_of_the_conduction_band_bottom_percent": {"Cu 3d": 57, "O 2p": 19, "N 2p": 12, "C 2p": 3, "H 1s": 1, "the rest": 9}, "shares_of_the_highest_filled_state_percent": {"O 2p": 39, "Cu 3d": 29, "N 2p": 18, "C 2p": 4, "H 1s": 1, "the rest": 8}, "shares_of_the_lowest_empty_state_percent": {"Cu 3d": 58, "O 2p": 18, "N 2p": 11, "C 2p": 3, "H 1s": 1, "the rest": 9}, "other_spins_edge_below_the_valence_band_top_eV": 0.22, "other_spins_edge_above_the_conduction_band_bottom_eV": 0.64, "top_and_bottom_have_opposite_spins": true}, "ground_state": {"method": "r²SCAN+rVV10", "program": "our DFT code", "energy_above_hull_meV_per_atom": 256, "magnetic_order": "ferromagnetic", "kind_of_order_is_decided_in_this_method": false}, "notes_on_the_results": {"notes": ["The remaining notes are on the crystal's structure and ground state.", "The magnetic order is undecided, since the lowest states are too close to rank with confidence."]}, "run_times": {"this_property": ["Our DFT code, r²SCAN+rVV10 single point with density of states (68 atoms, 48 k-points, 324-point k-mesh for the density of states, spin-polarised): 12 min on 16 vCPUs (Intel Xeon)."]}}